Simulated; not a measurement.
{"formula": "C18H14N2O5", "space_group": "Cmc2_1", "property": "Bader charges", "method": {"name": "r²SCAN+rVV10, with Bader's analysis of the density", "program": "our DFT code", "known_error": "In our tests on over 100 crystals, our DFT code's and VASP's mean charges of an element differed by 0.01 e in the median, and by about 0.3 e at most, in perchlorates, where our DFT code's match a calculation with all the electrons."}, "notes": ["Sites are numbered by element in the order of the structure's list, and are given only where an element's atoms differ by 0.05 e or more.", "A Bader charge is not an oxidation state: in a salt it's usually smaller, and in an alloy it also counts how the atoms share the space.", "Our own script averages the atoms' charges, and gives any maximum of the density on a bond between two like atoms of a non-metal or metalloid to those atoms.", "The remaining notes are on the crystal's structure and ground state.", "In a crystal of molecules, the gap in r²SCAN+rVV10 was typically 35 to 45% narrower than by G₀W₀ in our tests."], "values": {"mean_charges_e": {"C": 0.35, "H": 0.08, "O": -1.18, "N": -0.75}, "charges_of_unlike_sites_e": {"C1": 1.14, "C2": 0.02, "C3": -0.02, "C4": -0.02, "C5": -0.02, "C6": -0.02, "C7": -0.02, "C8": 1.64, "C9": 0.41, "O1": -1.14, "O2": -1.15, "O3": -1.23}, "mean_basin_volumes_Å3": {"C": 9.2, "H": 5.9, "O": 15.7, "N": 16.1}}, "structure": {"cell": {"a": 36.35, "b": 6.713, "c": 5.905}, "sites": [["C", "8b", 0.0292, 0.2225, 0], ["C", "8b", 0.0661, 0.2378, 0.0889], ["C", "8b", 0.0726, 0.3094, 0.3076], ["C", "8b", 0.0956, 0.1784, 0.9524], ["C", "8b", 0.1083, 0.3217, 0.3882], ["C", "8b", 0.1311, 0.1899, 0.0344], ["C", "8b", 0.1377, 0.2604, 0.2532], ["C", "8b", 0.1762, 0.2577, 0.3372], ["C", "8b", 0.2155, 0.3003, 0.6481], ["H", "8b", 0.0497, 0.3504, 0.4155], ["H", "8b", 0.0902, 0.1214, 0.7843], ["H", "8b", 0.1135, 0.3771, 0.5571], ["H", "8b", 0.1542, 0.144, 0.931], ["H", "8b", 0.2129, 0.347, 0.8234], ["H", "8b", 0.2248, 0.1463, 0.6398], ["H", "8b", 0.2345, 0.3954, 0.5555], ["O", "4a", 0, 0.2562, 0.1379], ["O", "8b", 0.179, 0.3154, 0.5533], ["O", "8b", 0.2022, 0.204, 0.224], ["N", "8b", 0.019, 0.1778, 0.7947]], "relaxed_in": "r²SCAN+rVV10", "starting_structure": "a measured one from the Crystallography Open Database"}, "ground_state": {"method": "r²SCAN+rVV10", "program": "our DFT code", "energy_above_hull_meV_per_atom": 249, "magnetic_order": "none"}, "notes_on_the_results": {"notes": ["The remaining notes are on the crystal's structure and ground state.", "Its volume ends 7% smaller than in the measured structure from which it began. The calculation leaves out thermal and zero-point expansion."]}, "run_times": {"this_property": ["Our DFT code, r²SCAN+rVV10 single point with Bader charges (78 atoms, 56 k-points): 67 s on 16 vCPUs (Intel Xeon)."]}}